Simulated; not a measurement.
{"formula": "Na2MgCdF6", "space_group": "P2_1/c", "property": "band gap", "method": {"name": "HSE06, without phonons or spin–orbit coupling, but for the values that name the coupling", "program": "dft"}, "structure": {"cell": {"a": 5.477, "b": 5.731, "c": 9.62, "beta": 124.52}, "sites": [["Na", "4e", 0.2332, 0.0609, 0.7517], ["Mg", "2a", 0, 0, 0], ["Cd", "2d", 0.5, 0, 0.5], ["F", "4e", 0.1039, 0.2107, 0.4296], ["F", "4e", 0.2334, 0.6813, 0.44], ["F", "4e", 0.3565, 0.0565, 0.2337]], "relaxed_in": "r²SCAN", "starting_structure": "a calculated one from the Alexandria database"}, "values": {"band_gap_eV": 7.07, "gap_type": "direct", "valence_top_at": "Γ", "conduction_bottom_at": "Γ", "least_direct_gap_eV": 7.07, "band_gap_with_spin_orbit_eV": 7.06}, "ground_state": {"method": "r²SCAN", "program": "dft", "energy_above_hull_meV_per_atom": 20, "band_gap_eV": 5.67, "magnetic_order": "none"}, "notes_on_the_results": {"notes": ["The gap with spin–orbit coupling is HSE06's, less the 0.01 eV that the coupling takes from the gap in r²SCAN on this structure."], "on_the_method": {"known_error": "In our tests on 19 halides to which it gave over 6 eV, HSE06 was 2 eV narrower than the measured gap on average."}}, "run_times": {"this_property": ["HSE06 single point with band energies (20 atoms, 24 k-points, bands at 5 k-points): 18 s on 16 vCPUs (Intel Xeon).", "r²SCAN+SOC single point with band energies (20 atoms, 36 k-points, with a search for the band edges over many further k-points): 12 s on 16 vCPUs (Intel Xeon).", "Together these used 8.0 vCPU-minutes.", "Of these, the runs added for a study of the band edges with spin–orbit coupling (methods run: r²SCAN+SOC) used 3.2 vCPU-minutes.", "A calculation may also rest on runs that weren't added for it."]}}